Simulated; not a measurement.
{"formula": "KAgCuBr5", "space_group": "C2/c", "property": "relaxed structure and formation energy", "method": {"name": "r²SCAN+rVV10", "program": "dft"}, "notes": ["DFT took every step of the relaxation. No distortion of lower symmetry was looked for, except any that an order of spins or orbitals brings, so the crystal may be unstable against one.", "The hull is built from a list of measured and predicted phases of these elements, in the same method. Most of those were relaxed by a learned potential and then loosely by DFT, which in a few left the potential's cell as it was.", "In our tests the cohesive energies of 22 transition metals missed by 0.4 eV per atom on average, and a compound carries its elements' errors in proportion.", "A label such as Br1 counts that element's sites, in the structure's order.", "The formation energy is relative to bcc K, fcc Ag, fcc Cu and solid Br₂.", "Our list of phases has no other structure of this formula, so none was compared.", "r²SCAN binds monovalent Cu in halides too weakly against divalent Cu and the metal, by 0.3 to 0.5 eV for each Cu atom in our tests against measurement. So it makes the real CuCl, CuBr and CuI unstable, and halides with less Cu too stable.", "Without a U, r²SCAN+rVV10 can turn an insulating oxide or halide with moments into a metal.", "r²SCAN+rVV10 can give a metal moments that are too large, or that the real one lacks, and can choose the wrong order."], "caution": "Some of these results are doubtful; see the notes after them.", "structure": {"cell": {"a": 8.102, "b": 13.143, "c": 9.458, "beta": 111.57}, "sites": [["K", "4e", 0, 0.3303, 0.25], ["Ag", "4a", 0, 0, 0], ["Cu", "4e", 0, 0.6611, 0.25], ["Br", "4e", 0, 0.0786, 0.25], ["Br", "8f", 0.0701, 0.2238, 0.5891], ["Br", "8f", 0.1656, 0.4575, 0.9416]], "relaxed_in": "r²SCAN+rVV10", "before_relaxation": {"source": "a calculated one from the Alexandria database", "space_group": "C2/c", "cell": {"a": 8.312, "b": 13.518, "c": 9.677, "beta": 111.89}, "sites": [["K", "4e", 0, 0.3273, 0.25], ["Ag", "4a", 0, 0, 0], ["Cu", "4e", 0, 0.66, 0.25], ["Br", "4e", 0, 0.0748, 0.25], ["Br", "8f", 0.0647, 0.2271, 0.5882], ["Br", "8f", 0.1664, 0.4576, 0.9358]]}}, "values": {"formation_energy_eV_per_atom": -0.73, "energy_above_hull_meV_per_atom": 61, "cohesive_energy_eV_per_atom": 2.68, "band_gap_eV": 0.0, "states_at_fermi_level_per_eV_per_atom": 0.09, "unenhanced_sommerfeld_coefficient_mJ_per_K2_per_mol_of_atoms": 0.21, "density_g_per_cm3": 4.33, "volume_Å3_per_atom": 29.27, "magnetic_order": "antiferromagnetic", "kind_of_order_is_decided_in_this_method": true, "net_moment_μB_per_formula_unit": 0.0, "dimensions_of_bonding": 3, "is_polar": false, "nearest_neighbours_Å": {"Cu–Br": 2.36, "Ag–Br": 2.58, "K–Br": 3.31}, "neighbours": {"K": "9 Br (7 at 3.31 to 3.35 and 2 at 4.00 Å)", "Ag": "6 Br (2 at 2.58, 2 at 2.62 and 2 at 3.06 Å) [AgBr₆ octahedron, uneven bonds, angles 79 to 101°]", "Cu": "4 Br (2 at 2.36 and 2 at 2.39 Å) [CuBr₄, with angles of 97, 99, 100 and 135°]", "Br1": "2 Ag at 2.58 Å (133° apart) and 1 K at 3.31 Å", "Br2": "1 Cu at 2.36 Å, 1 Ag at 3.06 Å and 2 K at 3.33 and 3.35 Å", "Br3": "1 Cu at 2.39 Å, 1 Ag at 2.62 Å (Cu–Br–Ag 123°) and 2 K at 3.33 and 4.00 Å"}, "lowest_mixture_of_other_formulas": [{"formula": "KAgBr3", "space_group": "Pnma", "share_of_atoms": 0.625, "formation_energy_eV_per_atom": -1.013, "structure_is_from": "Alexandria"}, {"formula": "CuBr2", "space_group": "C2/m", "share_of_atoms": 0.375, "formation_energy_eV_per_atom": -0.422, "structure_is_from": "the Materials Project"}], "energy_above_that_mixture_meV_per_atom": 61}, "notes_on_the_results": {"notes": ["The states at the Fermi level are averaged over about 0.1 eV. Its bands overlap so little that this average may be what gives it most of them, so they and the Sommerfeld coefficient are only rough.", "Through its 6 Br, Ag shares corners with 2 Ag (Ag–Br–Ag 133°) and 4 Cu. Through its 4 Br, Cu shares corners with 4 Ag. That count leaves out K.", "Started from a learned potential's guess instead, DFT relaxes the crystal into another form, which isn't clearly lower.", "Any gap is under 0.05 eV, as the valence and conduction bands touch or nearly do. They are at most 0.03 eV apart."], "on_the_method": {"known_error": "On compounds with a large volume per atom in our tests, it missed measured formation enthalpies by 0.06 eV per atom and volumes by 1.7% on average. Its competing phases and elements may have used any of our builds. Put on one zero, their energies agreed within 0.13 meV per atom in nine of ten, but about one magnetic run in fifty ended in another state."}}, "run_times": {"relaxation_and_ground_state": ["The learned potential PET-MAD, first guess at the structure, which DFT may not use (16 atoms): 9 s on 4 vCPUs (Intel Xeon).", "r²SCAN+rVV10 single point, 32 runs: from 10 s (16 atoms, 63 k-points, light settings) to 2.5 min (32 atoms, 96 k-points, spin-polarised) on 16 vCPUs (Intel Xeon), summing to 21 min.", "r²SCAN+rVV10 relaxation, 3 runs (16 atoms, spin-polarised): from 26 s (32 k-points, 6 steps) to 66 s (84 k-points, 8 steps) on 16 vCPUs (Intel Xeon), summing to 2.5 min.", "r²SCAN+rVV10 single point with band energies, 2 runs (32 atoms, 108 k-points, spin-polarised): 2.8 min (bands at 44 k-points) and 5.4 min (bands at 154 k-points) on 16 vCPUs (Intel Xeon).", "Together these used 8.4 vCPU-hours."]}}